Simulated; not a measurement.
{"property": "migration barrier of a dopant or an impurity", "host": "Ti", "host_structure": "hcp", "guest": "Zn", "defect": "Zn on a site of Ti, paired with a vacancy of Ti", "definition": "The highest point of the lowest path that was found on which the guest can travel without end in at least one direction, counted from the defect's lowest form (a form is a relaxed local minimum). As for diffusion in equilibrium, the path needn't pass through that form, though a guest that starts there has to get out of it first. Only paths on which the vacancy stays within 4.2 Å of the guest's site count, so the path has any way that the vacancy needs round the guest as well as their exchange. It leaves out the energy to form the vacancy.", "method": "Plane-wave PAW DFT in our DFT code, on the host's r²SCAN lattice, with the supercell fixed and all atoms free. Forms were relaxed from many starts and joined by climbing-image elastic bands, in r²SCAN at 420 eV, in 96 sites with 2×2×2 k-points. In all it took 8 relaxations and 12 bands in r²SCAN. r²SCAN's barrier is from single points on the deciding structures, at 520 eV with 4×4×3 k-points. It has no spin polarisation. There is no zero-point, thermal, spin–orbit or added dispersion term.", "known_errors": "r²SCAN missed 10 measured activation energies of solutes in Cu and Al by 0.23 eV on average (at worst 0.56 too low). No other host was checked. The search can miss a lower form or path. A second one, with other random starts and twice the effort, moved 3 of 97 barriers by over 0.1 eV. VASP, on the same structures, came within 0.02 eV of 18 r²SCAN barriers of closed-shell defects in hosts with a gap, on average, and 0.11 at worst.", "migration_barrier_eV": {"r2SCAN": 0.85}, "r2SCAN_barrier_is_for_travel": "within the (0 0 1) plane", "highest_hop_in_which_the_guest_moves": {"top_over_the_lowest_form_eV": {"r2SCAN": 0.85}, "top_over_its_own_lower_end_in_r2SCAN_as_relaxed_eV": 0.79}, "diffusion_by_thermal_vacancies": {"about": "The activation energy is the formation energy, less the binding (positive if they attract), plus the migration barrier, all in r²SCAN.", "r2SCAN_vacancy_formation_eV": 2.34, "r2SCAN_binding_of_the_lowest_pair_eV": 0.06, "r2SCAN_activation_energy_eV": 3.14}, "directions": {"about": "These are r²SCAN's as relaxed, and those by extent count from form A. Directions and planes are in the conventional cell, and stand for their equivalents, which together may span more dimensions than one path does. All but the lowest had a lighter search, and so are upper bounds.", "r2SCAN_barriers_by_extent_of_travel_eV": {"within the (0 0 1) plane": 0.86, "in all three dimensions": 1.07}}, "path": {"about": "Structures and energies here are r²SCAN's as relaxed, before the final single points, and energies count from form A. A letter stands for all of a form's copies by symmetry, and a hop may be taken either way. Up to five of the lowest forms are listed, with those on the path. Other atoms than those named may lie well off their sites.", "forms": {"A": {"r2SCAN_energy_eV": 0.0, "is": "Zn on a site of Ti, with a site of Ti empty 2.9 Å from its own. Nearest to the guest are 11 Ti at 2.82 to 2.94 Å."}, "B": {"r2SCAN_energy_eV": 0.05, "is": "Zn on a site of Ti, with a site of Ti empty 4.1 Å from its own. Nearest to the guest are 12 Ti at 2.81 to 2.95 Å."}, "C": {"r2SCAN_energy_eV": 0.07, "is": "Zn on a site of Ti, with a site of Ti empty 2.9 Å from its own. Nearest to the guest are 11 Ti at 2.80 to 3.01 Å."}}, "hops": [{"hop": 1, "between": ["A", "C"], "largest_moves": "Ti by 2.8 Å", "r2SCAN_energies_along_it_eV": [0.0, 0.11, 0.41, 0.61, 0.58, 0.34, 0.19, 0.07]}, {"hop": 2, "between": ["C", "C"], "largest_moves": "Zn by 3.0 Å", "r2SCAN_energies_along_it_eV": [0.07, 0.17, 0.42, 0.72, 0.86, 0.72, 0.42, 0.17, 0.07], "is_the_highest": true}, {"hop": 3, "between": ["A", "A"], "largest_moves": "Ti by 2.8 Å", "r2SCAN_energies_along_it_eV": [0.0, 0.12, 0.39, 0.44, 0.41, 0.27, 0.12, 0.0]}], "a_sequence_of_hops_that_repeats": [1, 2, 1, 3], "at_the_highest_saddle": "Nearest to the guest are 4 Ti at 2.57 to 2.80 Å and 4 Ti at 3.00 Å."}, "r2SCAN_as_relaxed_by_sites_in_the_supercell_eV": {"96": 0.86}, "structures": {"about": "The cells are the host's r²SCAN ones. The atoms are those within 4.5 Å of the guest, in Å from it, as r²SCAN relaxed them. The saddle needn't lie beside the lowest form.", "space_group": "P6_3/mmc (194)", "conventional_cell_ang": [[2.935, 0.0, 0.0], [-1.468, 2.542, 0.0], [0.0, 0.0, 4.639]], "supercell_ang": [[11.742, 0.0, 0.0], [-5.871, 10.168, 0.0], [0.0, 0.0, 13.918]], "lowest_form": ["Zn 0.00 0.00 0.00", "Ti 1.49 -0.86 -2.24", "Ti -1.37 -0.92 2.30", "Ti 0.11 1.65 2.30", "Ti -1.43 -0.85 -2.31", "Ti 0.02 1.67 -2.31", "Ti 1.40 -2.51 0.07", "Ti 2.87 0.04 0.07", "Ti -1.46 2.49 0.02", "Ti -2.89 0.02 0.02", "Ti -1.43 -2.57 -0.03", "Ti 1.51 2.52 -0.03", "Ti -2.90 1.68 2.34", "Ti -2.93 1.69 -2.33", "Ti 2.98 1.67 -2.35", "Ti 0.04 -3.42 -2.35", "Ti -0.04 -3.44 2.34", "Ti 2.96 1.75 2.34"], "highest_saddle": ["Zn 0.00 0.00 0.00", "Ti -2.23 -1.28 0.00", "Ti 1.09 0.63 2.42", "Ti 1.09 0.63 -2.42", "Ti 2.42 1.40 0.00", "Ti -1.93 0.54 -2.23", "Ti -0.50 -1.95 -2.23", "Ti -1.93 0.54 2.23", "Ti -0.50 -1.95 2.23", "Ti -0.44 -3.69 0.00", "Ti -3.42 1.47 0.00", "Ti -0.50 3.05 -2.25", "Ti -0.50 3.05 2.25", "Ti 2.39 -1.96 -2.25", "Ti 2.39 -1.96 2.25", "Ti 3.86 -1.06 0.00", "Ti 1.01 3.88 0.00", "Ti 2.39 -3.70 0.00", "Ti -2.02 3.93 0.00"]}, "warnings_in_any_run_including_those_set_aside": {"cutoff_below_recommended": "The cutoff of 420 eV is below the recommended 500 eV."}, "run_times": ["a stretch of the search, which is many r²SCAN relaxations and elastic bands, in our DFT code, 2 runs (95 atoms): 4,630 to 6,564 s each on 16 vCPUs (AMD EPYC).", "r²SCAN single point, at the higher cutoff and on the finer mesh, in our DFT code, 5 runs (95 atoms): 225 to 289 s each on 16 vCPUs (AMD EPYC).", "r²SCAN relaxation and single point of a cell without the pair, in our DFT code, 3 runs (95 to 96 atoms): 330 to 453 s each on 16 vCPUs (AMD EPYC)."]}